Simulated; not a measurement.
{"title": "Cl* + H* → HCl(g), with one atom from each of two neighbouring top atoms that aren't dimerised (GeH–Cl and GeH–H) on otherwise H-covered Si(001)-2×1, with its top three layers of Ge", "sort": "recombinative desorption", "process": "epitaxy on Si from the vapour, or its doping, pretreatment or contamination", "equation": "Cl* + H* → HCl(g)", "surface": "H-covered Si(001)-2×1, with its top three layers of Ge: rows of dimers, of which one in eight is opened into two units like those of the dihydride. Each dangling bond bears H, except at the reacting site. The site is two neighbouring top atoms that aren't dimerised (Ge and Ge), of which the first bears Cl and the second H. Each also has an outer H. In this step one atom leaves each of the two, so that they can dimerise. Both can instead leave one of them, which for H₂ on Si has a far lower barrier, so this needn't be the face's own. In the equation, * marks a group on the surface.", "series": [{"series": "recombinative desorption, as the top layers change (reaction: Cl* + H* → HCl(g); crystal: Si; face: (001)-2×1; cover of the other sites: H; site: two neighbouring top atoms that aren't dimerised)", "what_changes": "the top layers", "here": "with its top three layers of Ge, with one atom from each of two neighbouring top atoms that aren't dimerised (GeH–Cl and GeH–H)"}, {"series": "recombinative desorption, as the site changes (reaction: Cl* + H* → HCl(g); crystal: Si; face: (001)-2×1; cover of the other sites: H; top layers: with its top three layers of Ge)", "what_changes": "the site", "here": "with one atom from each of two neighbouring top atoms that aren't dimerised (GeH–Cl and GeH–H)"}, {"series": "recombinative desorption, as the reaction changes (crystal: Si; face: (001)-2×1; cover of the other sites: H; site: two neighbouring top atoms that aren't dimerised; top layers: with its top three layers of Ge)", "what_changes": "the reaction", "here": "Cl* + H* → HCl(g), with one atom from each of two neighbouring top atoms that aren't dimerised (GeH–Cl and GeH–H)"}], "method": {"slab": "The slab has 7 atomic layers, and was built at the bulk's r²SCAN+rVV10 lattice constants. Its lowest two layers are held, as is the underside's ending of H. The top's reconstruction and cover were chosen, and weren't tested against others. For this record DFT relaxed all but the 64 held atoms of the slab's 162 (Ge₄₈Si₆₄H₄₉Cl), in a periodic cell of 15.37 by 15.37 Å at 90° (2.36 nm²) that is 25 Å high.", "dft": "Plane-wave PAW DFT in our DFT code, with a cutoff of 510 eV (around which the plane waves fade out), the single k-point (0.25, 0.25), Gaussian smearing of 0.02 eV and a dipole correction. Each gas is one molecule in a box, at the same cutoff. Structures were converged on r²SCAN+rVV10's own forces, to 0.03 eV/Å unless a doubt says otherwise, by our optimiser, in which a learned potential only chooses the next point. Each energy is then a single point with a search for lower electronic states, magnetic ones included. The values in HSE06-D3(BJ), rev-vdW-DF2 and RPBE are such single points on r²SCAN+rVV10's structures, and not those methods' own minima or saddles. RPBE has no dispersion term, so can put a state that dispersion binds, as it does a large adsorbed molecule, far too high.", "search": "Paths were searched with the potential PET-MAD (PET-MAD-S 1.6, learned from r²SCAN without spin), with D3(BJ) added. From 1 choice of reacting atoms it relaxed 95 poses with the bonds half made, tried to climb from 1 of them to saddles, and drove the bonds from 10 other starts, and found 11 paths, repeats included. One of the lowest paths was then tried in DFT. Each saddle has a negative curvature in DFT, and was followed down on both sides. A lower path, or another reaction altogether, may exist.", "clusters": "A value “on a cluster” is the slab's in HSE06-D3(BJ), plus the named method's less HSE06-D3(BJ)'s on H15ClGe8Si, which is cut from each structure around the reacting atoms, with H on its 12 cut bonds. A gas is its own cluster. Those runs are our DFT code's, all-electron and scalar-relativistic, with the functionals in x2c-TZVPPall with added diffuse functions, and with no counterpoise correction. Whatever the cluster leaves out, such as most of a molecule's binding by dispersion, stays the hybrid's. As a test of the cut, the change from r²SCAN+rVV10 to HSE06-D3(BJ) in the barrier differs by 0.03 eV between cluster and slab, or 2% of that value.", "zero_point_terms": "They are harmonic, from the vibrations of 10 atoms at and around the reacting bonds, with all the others held. Each is for r²SCAN+rVV10's own states, and needn't suit a method whose value is between others."}, "known_errors": ["This sort of step missed our check against measurements. Against 6 measured barriers to the desorption of H₂ from Si, Ge and diamond, and of HCl and HBr from Ge, with zero-point terms added and the lowest of our mechanisms for each, r²SCAN+rVV10 was off by 0.33 eV on average (15% of their mean size), and too high in 4. On the same structures the error was 0.34 eV (15%) in HSE06-D3(BJ), 0.43 eV (19%) in rev-vdW-DF2, 0.49 eV (21%) in RPBE. Of 8 differences over 0.3 eV between those cases, r²SCAN+rVV10 had the right sign in 8, and was off by 0.63 eV (39%) on average. Most of the references rest on desorption peaks with an assumed prefactor, and are uncertain by about 15%. The largest misses, on diamond, are each for one mechanism. ", "In 94 random steps of this kind, a second search with two to four times the tries found a path more than 0.1 eV lower, or one with no barrier, in 6, where barriers averaged 1.0 eV. Six slower ones hadn't ended, and neither search can find a mechanism that wasn't among its routes.", "On our structures, mostly of non-metals, VASP's single points repeated 133 of r²SCAN+rVV10's barriers to 0.008 eV on average (1% of their mean size), and 159 reaction energies to 0.012 eV (1%). A finer k-mesh moved such values by under 0.01 eV on average (under 1%), and by 0.17 eV at most.", "Energies are electronic ones, extrapolated to no smearing, with no zero-point, thermal or entropy terms and no spin–orbit coupling. They hold for this slab and coverage, and the slab's size wasn't varied for this case."], "reacting_bonds": {"site_and_mechanism": "the two groups join and leave", "bonds_to_form": ["Cl162–H161"], "bonds_to_break": ["Ge12–H161"], "pairs_that_the_search_drew_together": ["Ge11–Ge12"], "bonds_free_to_break_or_stay": ["Ge11–Cl162"]}, "outcome": "One saddle was found on the path.", "values": [{"quantity": "barrier"}, {"quantity": "reverse barrier"}, {"quantity": "reaction energy", "definition": "The energy of the products apart less that of the surface before the step. It's negative where the step releases energy. The surface after was relaxed from this path's end, and may not be in its lowest form.", "eV": {"r²SCAN+rVV10": 0.5, "HSE06-D3(BJ)": 0.52, "rev-vdW-DF2": 0.44, "RPBE": 0.02, "ωB97M-V on a cluster": 0.54}, "agreement": "The slab's 3 methods with dispersion agree on the sign, and span 0.08 eV, or 16% of r²SCAN+rVV10's value.", "zero_point_term_to_add_eV": {"r²SCAN+rVV10": -0.06}}, {"quantity": "reaction energy before anything leaves", "definition": "The energy of the path's end less that of the surface before the step.", "eV": {"r²SCAN+rVV10": 0.35, "HSE06-D3(BJ)": 0.33, "rev-vdW-DF2": 0.3, "RPBE": 0.1, "ωB97M-V on a cluster": 0.39}, "agreement": "The slab's 3 methods with dispersion agree on the sign, and span 0.05 eV, or 14% of r²SCAN+rVV10's value. RPBE, without dispersion, has the same sign as r²SCAN+rVV10.", "zero_point_term_to_add_eV": {"r²SCAN+rVV10": -0.03}}, {"quantity": "desorption energy of what leaves", "definition": "The energy of the products apart less that of the path's end. It includes the surface's relaxation afterwards, and no barrier to it was searched for.", "eV": {"r²SCAN+rVV10": 0.15, "HSE06-D3(BJ)": 0.19, "rev-vdW-DF2": 0.14, "RPBE": -0.08, "ωB97M-V on a cluster": 0.15}, "agreement": "The slab's 3 methods with dispersion agree on the sign, and span 0.05 eV, or 33% of r²SCAN+rVV10's value. RPBE, without dispersion, has the opposite sign to r²SCAN+rVV10.", "zero_point_term_to_add_eV": {"r²SCAN+rVV10": -0.03}}], "states": {"about": "All of these are r²SCAN+rVV10's, unless a key names another method. An atom's number is its place in the cell, and a bonded neighbour is any atom within about 1.3 times the sum of the covalent radii, which at a saddle can be a mere contact. Energies count from the surface before the step, with any arriving gas far away. An imaginary wavenumber is from DFT's curvature along a direction that the optimiser's model gave, so its size is a lower limit. Stiff vibrations are the harmonic ones above 1300 cm⁻¹, of the atoms around the reacting bonds alone. Bader's charges are left out where their basins were doubtful, and on a slab with covalent bonds between like atoms, where their signs can mislead. Löwdin's are on another scale, and are too positive by the electrons that their orbitals miss, as their mean shows. A slab's gap and edges are those of the whole thin slab at its k-points, surface states and underside included, so they aren't the material's own. Those points omit Γ, so they can overstate even the slab's gap, and serve only to compare states. Where a molecule has no bound empty level, its LUMO is a state of its box. The dipole is the whole cell's, and is positive where its positive end is on top.", "in_order": [{"state": "the surface before the step", "is": "a minimum", "energy_eV": 0.0, "lengths_Å": {"Cl162–H161": 2.63, "Ge12–H161": 1.52, "Ge11–Ge12": 4.38, "Ge11–Cl162": 2.18}, "stiff_vibrations_per_cm": [2082, 2090, 2151], "bonded_neighbours_Å": {"Ge11": "H145 1.54, Cl162 2.18, Ge27 2.40, Ge23 2.40", "Ge12": "H161 1.52, H146 1.53, Ge24 2.39, Ge28 2.39", "H161": "Ge12 1.52", "Cl162": "Ge11 2.18"}, "loewdin_charges_e": {"Ge11": 0.39, "Ge12": 0.17, "H161": -0.01, "Cl162": -0.27, "mean of all atoms": 0.03}, "gap_eV": {"r²SCAN+rVV10": 1.79, "HSE06-D3(BJ)": 2.22}, "band_edges_from_the_vacuum_eV": {"r²SCAN+rVV10": {"highest_filled": -5.16, "lowest_empty": -3.37}, "HSE06-D3(BJ)": {"highest_filled": -5.37, "lowest_empty": -3.15}}, "dipole_e_Å": 0.05}, {"state": "the path's start", "is": "a minimum", "energy_eV": 0.0, "lengths_Å": {"Cl162–H161": 2.58, "Ge12–H161": 1.52, "Ge11–Ge12": 4.34, "Ge11–Cl162": 2.19}}, {"state": "the saddle", "is": "a saddle", "energy_eV": 1.91, "lengths_Å": {"Cl162–H161": 1.48, "Ge12–H161": 1.91, "Ge11–Ge12": 3.3, "Ge11–Cl162": 2.83}, "angles_deg": {"Ge12–H161–Cl162": 171, "Ge11–Cl162–H161": 59}, "imaginary_wavenumber_per_cm": 517, "stiff_vibrations_per_cm": [1990, 2043], "bonded_neighbours_Å": {"Ge11": "H145 1.54, Ge27 2.39, Ge23 2.40", "Ge12": "H146 1.55, H161 1.91, Ge24 2.40, Ge28 2.41", "H161": "Cl162 1.48, Ge12 1.91", "Cl162": "H161 1.48"}, "loewdin_charges_e": {"Ge11": 0.33, "Ge12": -0.05, "H161": 0.14, "Cl162": -0.28, "mean of all atoms": 0.03}, "gap_eV": {"r²SCAN+rVV10": 1.17, "HSE06-D3(BJ)": 1.6}, "dipole_e_Å": -0.04}, {"state": "the path's end", "is": "a minimum", "energy_eV": 0.35, "lengths_Å": {"Cl162–H161": 1.29, "Ge12–H161": 2.89, "Ge11–Ge12": 2.48, "Ge11–Cl162": 4.06}, "stiff_vibrations_per_cm": [1982, 2074, 2808], "bonded_neighbours_Å": {"Ge11": "H145 1.53, Ge23 2.40, Ge27 2.41, Ge12 2.48", "Ge12": "H146 1.55, Ge24 2.40, Ge28 2.40, Ge11 2.48", "H161": "Cl162 1.29", "Cl162": "H161 1.29"}, "loewdin_charges_e": {"Ge11": 0.1, "Ge12": 0.09, "H161": 0.26, "Cl162": -0.19, "mean of all atoms": 0.03}, "gap_eV": {"r²SCAN+rVV10": 1.77, "HSE06-D3(BJ)": 2.2}, "dipole_e_Å": 0.1}, {"state": "the surface after the step", "is": "a minimum", "lengths_Å": {"Ge11–Ge12": 2.48}, "stiff_vibrations_per_cm": [2060, 2065], "bonded_neighbours_Å": {"Ge11": "H145 1.54, Ge23 2.40, Ge27 2.41, Ge12 2.48", "Ge12": "H146 1.54, Ge24 2.41, Ge28 2.41, Ge11 2.48"}, "loewdin_charges_e": {"Ge11": 0.1, "Ge12": 0.1, "mean of all atoms": 0.03}, "gap_eV": {"r²SCAN+rVV10": 1.77, "HSE06-D3(BJ)": 2.19}, "band_edges_from_the_vacuum_eV": {"r²SCAN+rVV10": {"highest_filled": -5.0, "lowest_empty": -3.24}, "HSE06-D3(BJ)": {"highest_filled": -5.2, "lowest_empty": -3.01}}, "dipole_e_Å": 0.25}, {"state": "the leaving gas", "is": "a molecule of HCl", "lengths_Å": {"Cl162–H161": 1.28}, "stiff_vibrations_per_cm": [2968], "bonded_neighbours_Å": {"H161": "Cl162 1.28", "Cl162": "H161 1.28"}, "loewdin_charges_e": {"H161": 0.28, "Cl162": -0.19, "mean of all atoms": 0.05}, "homo_lumo_gap_eV": {"r²SCAN+rVV10": 7.77, "HSE06-D3(BJ)": 8.29}}]}, "structures": {"about": "Positions in Å of the reacting groups and the atoms that hold them, with the vacuum along +z. The slab is periodic in its plane, so two bonded atoms may be printed a cell apart. The minima and saddles are r²SCAN+rVV10's.", "the path's start": "Ge11 7.31 7.69 15.23; Ge12 11.64 7.69 15.32; Ge23 7.74 5.72 13.91; Ge24 11.50 5.76 13.90; Ge27 7.74 9.65 13.91; Ge28 11.50 9.61 13.90; H145 5.80 7.68 15.54; H146 12.99 7.69 16.04; H161 10.53 7.69 16.36; Cl162 8.11 7.70 17.26", "the saddle": "Ge11 7.68 7.70 15.17; Ge12 10.98 7.67 15.36; Ge23 7.79 5.69 13.86; Ge24 11.45 5.80 13.92; Ge27 7.76 9.70 13.87; Ge28 11.45 9.56 13.94; H145 6.48 7.60 16.13; H146 12.11 7.64 16.42; H161 9.60 8.08 16.61; Cl162 8.69 8.56 17.67", "the path's end": "Ge11 8.36 7.68 15.21; Ge12 10.84 7.68 15.19; Ge23 7.77 5.76 13.90; Ge24 11.45 5.75 13.89; Ge27 7.77 9.62 13.91; Ge28 11.45 9.62 13.90; H145 7.81 7.68 16.64; H146 11.43 7.67 16.62; H161 10.41 8.68 17.86; Cl162 9.73 9.52 18.57"}, "run_times": ["relaxations with the learned potential PET-MAD and D3(BJ) (162 atoms): 39 s on 8 vCPUs (AMD EPYC).", "search for the step's paths with the learned potential PET-MAD and D3(BJ) (162 atoms): 2,288 s on 16 vCPUs (AMD EPYC).", "r²SCAN+rVV10 relaxation in our DFT code, with the learned potential PET-MAD choosing the steps, 2 runs (160 to 162 atoms): 121 to 129 s each on 16 vCPUs (AMD EPYC, Intel Xeon 6975P-C).", "r²SCAN+rVV10 single point in our DFT code, with a search for lower electronic states, 6 runs (160 to 162 atoms): 141 to 587 s each on 16 vCPUs (AMD EPYC, Intel Xeon).", "r²SCAN+rVV10 search for saddles and their ends in our DFT code, with the learned potential PET-MAD choosing the steps (162 atoms): 1,166 s on 16 vCPUs (AMD EPYC).", "r²SCAN+rVV10 relaxation of a molecule in our DFT code, with the learned potential PET-MAD choosing the steps (2 atoms): 36 s on 8 vCPUs (AMD EPYC).", "r²SCAN+rVV10 single point of a molecule in our DFT code, with a search for lower electronic states (2 atoms): 23 s on 8 vCPUs (AMD EPYC).", "rev-vdW-DF2 single point of a molecule in our DFT code, with a search for lower electronic states (2 atoms): 31 s on 8 vCPUs (AMD EPYC 9755).", "RPBE single point of a molecule in our DFT code, with a search for lower electronic states (2 atoms): 17 s on 8 vCPUs (AMD EPYC 9755).", "HSE06-D3(BJ) single point of a molecule in our DFT code, with a search for lower electronic states (2 atoms): 30 s on 8 vCPUs (AMD EPYC 9755).", "rev-vdW-DF2 single point in our DFT code, with a search for lower electronic states (162 atoms): 120 s on 16 vCPUs (AMD EPYC).", "RPBE single point in our DFT code, with a search for lower electronic states (162 atoms): 73 s on 16 vCPUs (AMD EPYC).", "HSE06-D3(BJ) single point in our DFT code, with a search for lower electronic states (162 atoms): 27 s on one H200.", "rev-vdW-DF2 single points on 3 structures in our DFT code, with a search for lower electronic states (162 atoms): 694 s on 16 vCPUs (AMD EPYC 9755).", "RPBE single points on 3 structures in our DFT code, with a search for lower electronic states (162 atoms): 315 s on 16 vCPUs (AMD EPYC).", "HSE06-D3(BJ) single points on 3 structures in our DFT code, with a search for lower electronic states (162 atoms): 6,932 s on 16 vCPUs (AMD EPYC 9755).", "r²SCAN+rVV10 force constants by finite differences in our DFT code, 4 runs (160 to 162 atoms): 1,046 to 1,457 s each on 16 vCPUs (AMD EPYC, Intel Xeon).", "r²SCAN+rVV10 force constants by finite differences in our DFT code (2 atoms): 71 s on 8 vCPUs (AMD EPYC 9755).", "single points of a molecule or a capped cluster in HSE06-D3(BJ), ωB97M-V, r²SCAN+rVV10, in a triple-zeta basis, in our DFT code, 5 runs (2 to 25 atoms): 4 to 103 s each on 8 vCPUs (AMD EPYC 9755)."]}